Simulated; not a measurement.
{"material": "amorphous Zn₃₃Ga₃₁Sn₂₄In₁₂ oxide", "family": "amorphous oxide semiconductors", "design": {"base": "Zn", "second": "Ga", "second_percent": 31, "third": "Sn", "third_percent": 24, "fourth": "In", "fourth_percent": 12}, "nominal_atomic_percent": {"Ga": 12.63, "In": 4.89, "O": 59.27, "Sn": 9.78, "Zn": 13.44}, "method": "One cell of this glass, which learned potentials quenched from the melt and DFT then relaxed. One cell's values scatter about the glass's. Springs kept the hot anions from pairing. So fast a quench leaves more disorder than a real glass has, and the composition may really crystallise or unmix. VASP then calculated the cells in r²SCAN+rVV10 at one k-point, without spin. A cell counts as relaxed if no force is over 0.15 eV/Å. A learned potential proposes how the ions follow a strain or a field, and directions in which it slides are pinned. That can leave one cell's modulus a fifth too high. The moduli are Voigt's averages, an upper bound. Neighbours are counted within 1.32 times the cation's usual distance to its three nearest anions, and their means are over the cations. The mean bond length averages each kind of bond's median. The formation energy is from the elements' crystals and molecules, whose runs had their own cutoff and k-meshes, with no correction. The electrons' responses are plain r²SCAN's. ε∞ is from our DFT code, by perturbation theory on a 3×3×3 mesh, with the cells as VASP had relaxed them. The ions' part of κ is VASP's, with Born charges from a finite field at one k-point. The spectrum is VASP's, of independent electrons on a 3×3×3 mesh, with the empty bands raised by HSE06's shift. Tauc's line is fitted where α is 30,000 to 200,000 per cm, and no gap is given where it ends well below the cells' lowest transitions. The index is at 633 nm, from our DFT code's ε∞, with that spectrum's dispersion.", "check_against_measurements": {"summary": "Against measurements on dense films and bulk glasses of oxides and oxynitrides, this method's mean error, and its root-mean-square error in a change, were: density 1% low and 5% (45 cases); Young's modulus 18% low and 21% (29 cases); index 1% high and 3% (34 cases); dielectric constant κ 3% low and 37% (76 cases); Tauc gap 13% low and 23% (31 cases, and 1 with no value). Over amorphous materials of all sorts, they were 1% high and 2% for 50 bond lengths, and 1% high and 13% for 53 coordination numbers. No formation energy or thermal conductivity was compared. Those cases had ε∞ from VASP's finite field at one k-point, so the index and κ with our DFT code's ε∞ haven't been compared with measurements.", "properties": {"density": {"bar": "met", "least_change_taken_as_resolved": "12%"}, "Young's modulus": {"bar": "missed, with an error in a change of 21% (23% among films), against a bar of 11% and 64% for predicting no change", "least_change_taken_as_resolved": "26%"}, "refractive index": {"bar": "missed, with an error in a change of 4.1% among films, against a bar of 3.5% and 19% for predicting no change", "least_change_taken_as_resolved": "7%"}, "dielectric constant κ": {"bar": "missed, with an error in a change of 37% (45% among films), against a bar of 15% and 90% for predicting no change", "least_change_taken_as_resolved": "57%"}, "mean bond length": {"bar": "missed, with an error in a change of 2.7% among films, against a bar of 2% and 22% for predicting no change", "least_change_taken_as_resolved": "4%"}, "mean coordination number": {"bar": "missed, with an error in a change of 13% (15% among films), against a bar of 10% and 69% for predicting no change", "least_change_taken_as_resolved": "17%"}}}, "atoms_in_the_cell": {"Ga": 13, "In": 5, "O": 61, "Sn": 10, "Zn": 14}, "density_g_per_cm3": 6.081, "youngs_modulus_gpa": 109.579, "mean_coordination": 4.905, "mean_bond_length_angstrom": 2.01, "formation_energy_ev_per_atom": -1.775, "static_dielectric_constant": 14.871, "refractive_index": 2.088, "bulk_modulus_gpa": 104.374, "shear_modulus_gpa": 41.35, "electronic_dielectric_constant": 4.16, "hse06_gap_between_levels_at_gamma_ev": 2.634, "failures": [], "structure_from_the_learned_potential": {"cubic_cell_side_angstrom": 10.774, "positions_angstrom": {"Ga": [[8.543, 3.729, 9.402], [7.968, 8.497, 0.962], [0.932, 7.048, 7.877], [0.545, 6.274, 3.501], [5.852, 5.646, 8.23], [8.984, 9.028, 6.487], [0.718, 9.401, 3.735], [7.967, 5.404, 1.237], [6.001, 1.49, 5.147], [7.415, 1.303, 0.964], [3.033, 1.252, 3.552], [4.224, 1.43, 0.612], [5.918, 3.877, 10.407]], "In": [[8.221, 3.273, 3.967], [3.697, 7.454, 3.43], [6.161, 9.659, 9.374], [0.578, 4.003, 8.379], [5.775, 9.676, 3.365]], "O": [[8.323, 7.007, 2.005], [1.372, 8.608, 8.78], [2.568, 0.156, 7.131], [9.912, 6.699, 4.526], [10.252, 3.317, 10.198], [7.47, 2.914, 0.013], [3.301, 6.084, 1.622], [7.636, 8.132, 5.362], [1.591, 4.853, 4.226], [1.621, 7.761, 3.803], [9.936, 1.404, 4.694], [4.578, 0.555, 4.343], [8.422, 1.629, 2.477], [2.529, 7.296, 6.806], [6.61, 4.001, 8.599], [2.564, 2.37, 5.07], [3.593, 2.646, 2.461], [0.482, 5.801, 1.723], [0.75, 5.448, 6.738], [7.577, 9.734, 2.255], [3.733, 7.871, 10.394], [6.482, 7.998, 10.715], [2.542, 0.69, 1.013], [3.948, 9.346, 2.378], [4.513, 10.617, 10.337], [2.114, 2.553, 8.883], [5.107, 6.167, 6.641], [9.79, 7.416, 7.363], [8.516, 1.936, 8.443], [7.599, 0.017, 10.434], [7.413, 9.554, 7.537], [7.129, 0.07, 4.588], [7.09, 6.954, 8.052], [4.846, 5.48, 9.827], [5.664, 7.379, 2.617], [5.733, 1.415, 1.681], [0.689, 2.698, 2.726], [10.409, 10.027, 2.356], [4.736, 8.664, 5.06], [7.654, 2.268, 5.968], [3.289, 4.111, 7.219], [9.908, 9.478, 4.853], [5.072, 1.72, 6.83], [0.237, 0.287, 9.947], [9.811, 3.956, 5.082], [4.426, 2.867, 10.29], [6.1, 4.864, 1.318], [4.845, 9.01, 7.889], [4.04, 5.556, 4.35], [8.972, 4.251, 2.219], [0.475, 2.469, 6.793], [6.094, 3.203, 4.216], [2.041, 10.58, 4.182], [1.868, 3.676, 0.55], [9.328, 4.546, 7.867], [7.66, 5.343, 5.011], [8.354, 5.47, 10.245], [9.237, 8.55, 10.4], [1.456, 5.791, 9.339], [9.904, 10.525, 7.404], [1.468, 8.522, 0.951]], "Sn": [[9.43, 1.587, 6.648], [3.116, 9.539, 0.604], [0.674, 2.935, 4.694], [10.755, 3.896, 1.293], [5.055, 6.753, 0.752], [6.088, 8.128, 6.606], [2.788, 5.527, 5.934], [9.434, 5.633, 6.166], [8.903, 10.738, 3.53], [3.047, 2.095, 7.09]], "Zn": [[9.15, 0.192, 9.319], [2.684, 4.344, 2.376], [5.776, 5.105, 5.044], [3.251, 8.234, 8.459], [3.029, 4.236, 9.781], [1.009, 10.395, 8.18], [8.651, 7.134, 9.181], [1.379, 1.748, 10.56], [10.731, 9.539, 0.429], [1.724, 6.687, 0.346], [5.416, 3.24, 2.458], [3.425, 10.045, 5.616], [8.034, 7.004, 3.87], [6.661, 2.295, 7.72]]}}, "structure_relaxed_by_dft": {"cubic_cell_side_angstrom": 10.758, "positions_angstrom": {"Ga": [[8.533, 3.708, 9.385], [7.965, 8.528, 0.937], [0.92, 7.045, 7.862], [0.53, 6.261, 3.491], [5.824, 5.625, 8.204], [8.969, 9.005, 6.473], [0.719, 9.37, 3.727], [7.974, 5.419, 1.23], [5.996, 1.49, 5.147], [7.405, 1.288, 0.975], [3.024, 1.242, 3.531], [4.195, 1.443, 0.646], [5.914, 3.874, 10.393]], "In": [[8.203, 3.281, 3.964], [3.706, 7.445, 3.428], [6.121, 9.659, 9.35], [0.585, 3.997, 8.365], [5.768, 9.685, 3.356]], "O": [[8.354, 7.034, 1.976], [1.369, 8.598, 8.788], [2.573, 0.154, 7.134], [9.88, 6.696, 4.519], [10.247, 3.308, 10.185], [7.464, 2.907, 0.029], [3.309, 6.085, 1.622], [7.622, 8.119, 5.347], [1.582, 4.83, 4.203], [1.63, 7.731, 3.814], [9.937, 1.386, 4.707], [4.572, 0.553, 4.337], [8.416, 1.641, 2.491], [2.514, 7.306, 6.783], [6.601, 3.987, 8.583], [2.566, 2.364, 5.062], [3.594, 2.645, 2.441], [0.47, 5.799, 1.71], [0.751, 5.433, 6.718], [7.567, 9.752, 2.245], [3.742, 7.867, 10.374], [6.481, 7.987, 10.68], [2.512, 0.684, 1.048], [3.954, 9.326, 2.358], [4.49, 10.621, 10.322], [2.122, 2.553, 8.874], [5.07, 6.16, 6.617], [9.772, 7.399, 7.354], [8.501, 1.907, 8.451], [7.567, 10.757, 10.425], [7.401, 9.541, 7.536], [7.13, 0.065, 4.6], [7.08, 6.921, 8.008], [4.833, 5.474, 9.816], [5.687, 7.372, 2.625], [5.723, 1.391, 1.708], [0.669, 2.659, 2.72], [10.391, 10.012, 2.346], [4.729, 8.654, 5.045], [7.651, 2.277, 5.965], [3.294, 4.113, 7.197], [9.897, 9.456, 4.843], [5.063, 1.713, 6.832], [0.234, 0.29, 9.933], [9.805, 3.959, 5.057], [4.421, 2.864, 10.286], [6.103, 4.873, 1.322], [4.826, 9.006, 7.859], [4.02, 5.536, 4.327], [8.964, 4.254, 2.219], [0.476, 2.465, 6.79], [6.072, 3.206, 4.217], [2.032, 10.557, 4.181], [1.875, 3.678, 0.564], [9.315, 4.512, 7.838], [7.636, 5.336, 4.999], [8.351, 5.466, 10.212], [9.226, 8.586, 10.336], [1.455, 5.785, 9.319], [9.895, 10.492, 7.394], [1.469, 8.495, 0.977]], "Sn": [[9.419, 1.576, 6.659], [3.1, 9.527, 0.596], [0.671, 2.913, 4.686], [10.745, 3.885, 1.299], [5.061, 6.754, 0.756], [6.071, 8.111, 6.586], [2.772, 5.527, 5.916], [9.405, 5.62, 6.15], [8.899, 10.729, 3.533], [3.044, 2.095, 7.082]], "Zn": [[9.121, 0.106, 9.294], [2.701, 4.356, 2.402], [5.752, 5.071, 5.043], [3.244, 8.212, 8.442], [3.035, 4.245, 9.781], [1.017, 10.389, 8.179], [8.624, 7.137, 9.16], [1.365, 1.755, 10.548], [10.734, 9.526, 0.428], [1.724, 6.667, 0.344], [5.423, 3.243, 2.448], [3.41, 10.021, 5.617], [7.997, 7.006, 3.835], [6.655, 2.27, 7.721]]}}, "run_times": ["r²SCAN response to a field in our DFT code, 4 runs (101 to 103 atoms): 27 to 30 s each on one H100."]}